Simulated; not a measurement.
{"formula": "Mg2ScHf3N6", "space_group": "C2/m", "property": "Bader charges", "method": {"name": "r²SCAN, with Bader's analysis of the density", "program": "our DFT code", "known_error": "In our tests on over 100 crystals, our DFT code's and VASP's mean charges of an element differed by 0.01 e in the median, and by about 0.3 e at most, in perchlorates, where our DFT code's match a calculation with all the electrons."}, "notes": ["Sites are numbered by element in the order of the structure's list, and are given only where an element's atoms differ by 0.05 e or more.", "A Bader charge is not an oxidation state: in a salt it's usually smaller, and in an alloy it also counts how the atoms share the space.", "Our own script averages the atoms' charges, and gives any maximum of the density on a bond between two like atoms of a non-metal or metalloid to those atoms.", "Electrons between the atoms, as in an electride, count as an atom's unless the density has a maximum there.", "The values leave out spin–orbit coupling."], "structure": {"cell": {"a": 13.803, "b": 3.178, "c": 6.331, "beta": 103.01}, "sites": [["Mg", "4i", 0.332, 0, 0.6636], ["Sc", "2a", 0, 0, 0], ["Hf", "2c", 0, 0, 0.5], ["Hf", "4i", 0.3316, 0, 0.1698], ["N", "4i", 0.1647, 0, 0.5888], ["N", "4i", 0.1682, 0, 0.0768], ["N", "4i", 0.4981, 0, 0.2529]], "relaxed_in": "r²SCAN", "starting_structure": "a calculated one from the Alexandria database"}, "values": {"mean_charges_e": {"Mg": 1.72, "Sc": 1.83, "Hf": 2.28, "N": -2.02}, "charges_of_unlike_sites_e": {"N1": -2.07, "N2": -2.01, "N3": -1.98}, "mean_basin_volumes_Å3": {"Mg": 4.8, "Sc": 8.8, "Hf": 10.4, "N": 14.2}}, "ground_state": {"method": "r²SCAN", "program": "our DFT code", "energy_above_hull_meV_per_atom": 14, "magnetic_order": "none"}, "notes_on_the_results": {"notes": ["The remaining notes are on the crystal's structure and ground state.", "The ground state's Fermi level lies about 1.5 eV above a gap of about 0.6 eV, with 1 electron between them for every 12 atoms."]}, "run_times": {"this_property": ["Our DFT code, r²SCAN single point with Bader charges (12 atoms, 756 k-points): 20 s on 16 vCPUs (AMD EPYC)."]}}